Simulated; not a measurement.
{"formula": "TiRu6Ga5", "space_group": "Cmmm", "property": "orbital make-up of the electronic states", "method": {"name": "r²SCAN, with Löwdin's projections of the states", "program": "our DFT code", "known_error": "In our tests on 61 crystals, our DFT code and VASP agreed within 0.05 eV on a centre and 1 point on a share nine times in ten, but another choice of orbitals often changes a share by 10 to 60% of itself, and typically moves a centre by 0.1 eV, or by 0.3 for an early metal's d and 0.7 for a metal's p."}, "notes": ["Our DFT code projects the states on free atoms' orbitals, made orthogonal by Löwdin's method, and our own script averages over energy, so counts and shares are approximate.", "A shell's centre is the mean energy of the middle 80% of its filled states, over all its element's atoms, and its marks are the means around their 10% and 90% points. Its count includes its share of the bonds, so a formally empty shell has one too.", "Energies are from the Fermi level, and states are counted down to −12 eV, or −17 for Ti 3d, Ga 4s and Ga 4p. A shell may have gaps between its marks, so its centre is a mean and needn't be a level. Weight in a distant band can pull a mark far out, and the centre too.", "Densities of states are of both spins, and are converged to about 5%, except beside narrow peaks and in dips. Those at the Fermi level are averaged over about 0.1 eV, so beside a steep edge they take in its tail.", "The rest of the states lies in shells that aren't named, such as most elements' outer s, or in no orbital, as between the atoms. Most metals' empty p shells aren't projected on, so their neighbours' counts and shares take in part of that weight."], "values": {"filled_shells": {"Ti 3d": {"electrons_per_atom": 2.7, "centre_eV": -2.34, "lower_mark_eV": -4.7, "upper_mark_eV": -0.8}, "Ru 4d": {"electrons_per_atom": 7.5, "centre_eV": -2.14, "lower_mark_eV": -4.8, "upper_mark_eV": -0.4}, "Ga 4s": {"electrons_per_atom": 1.0, "centre_eV": -7.39, "lower_mark_eV": -9.4, "upper_mark_eV": -4.2}, "Ga 4p": {"electrons_per_atom": 2.1, "centre_eV": -3.76, "lower_mark_eV": -7.6, "upper_mark_eV": -1.1}}, "states_at_the_fermi_level_per_eV_per_atom": 0.78, "mean_states_per_eV_per_atom_in_ranges_from_the_fermi_level": {"−1.5 to 0 eV": 1.1, "−0.3 to 0 eV": 0.9, "0 to 0.3 eV": 0.56, "0 to 1.5 eV": 0.26}, "shares_at_the_fermi_level_percent": {"Ru 4d": 84, "Ga 4p": 8, "Ti 3d": 3, "Ga 4s": 1, "the rest": 4}, "states_at_the_fermi_level_per_eV_per_atom_of_its_element": {"Ti 3d": 0.29, "Ru 4d": 1.31, "Ga 4s": 0.019, "Ga 4p": 0.15}}, "structure": {"cell": {"a": 4.262, "b": 12.734, "c": 6.018}, "sites": [["Ti", "2a", 0, 0, 0], ["Ru", "4l", 0, 0.5, 0.2573], ["Ru", "8n", 0, 0.1697, 0.2503], ["Ga", "2d", 0, 0, 0.5], ["Ga", "4i", 0, 0.3383, 0], ["Ga", "4j", 0, 0.3345, 0.5]], "relaxed_in": "r²SCAN", "starting_structure": "a calculated one from the Alexandria database"}, "ground_state": {"method": "r²SCAN", "program": "our DFT code", "energy_above_hull_meV_per_atom": 0, "magnetic_order": "none"}, "notes_on_the_results": {"notes": ["Within 1.5 eV of the Fermi level the density of states, per eV and atom and averaged over about 0.1 eV, is highest (1.27) at −0.70 eV. Within 1.5 eV of the Fermi level it is lowest (0.13) at +1.30 eV."]}, "run_times": {"this_property": ["Our DFT code, r²SCAN single point with density of states (12 atoms, 486 k-points, 2,816-point k-mesh for the density of states): 39 s on 16 vCPUs (AMD EPYC)."]}}